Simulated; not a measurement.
{"series": "The ions of TaCl₅₋ₙIₙ, in the gas", "what_changes": "the number of Cl ligands that I replaces, n", "about": "These values are gathered from the members' own records, and the series may have further members that aren't given here. A pair of members is compared in the methods that have both. The methods disagree on it if two put it in opposite orders, each by more than any stated margin, and it's otherwise too close to tell if one is within that margin. Signs are counted likewise. A percentage is null where the mean size is within the margin. Agreement between methods doesn't show that they're right.", "quantities": [{"quantity": "the vertical ionisation energy, in eV", "methods_and_checks": ["Single points in PySCF, in a triple-zeta basis with diffuse functions (quadruple zeta for CCSD(T)), on ωB97X-D3(BJ) structures, with a shared spin–orbit shift and, unless the value is vertical, zero-point energy. A member may never have been made. The check that follows covers only the members that are marked as within it. On 24 measured vertical ionisation energies of transition metals' compounds (d⁰ and d¹⁰ halides and oxides, metallocenes and two carbonyls), ωB97M-V is off by a mean of 0.22 eV (2.3%), which passes the limit of 5% that was set beforehand, as do its trends."], "members": [{"member": "TaCl5", "ωB97M-V": 11.37, "PBE0-D3(BJ)": 10.91, "r²SCAN-D4": 10.59, "B2GP-PLYP-D3(BJ)": 11.3, "CCSD(T)": 11.32}, {"member": "TaCl4I", "ωB97M-V": 9.84, "PBE0-D3(BJ)": 9.75, "r²SCAN-D4": 9.64, "B2GP-PLYP-D3(BJ)": 9.83, "CCSD(T)": 9.89}, {"member": "TaI5", "note": "The spin–orbit shift, which is only rough for a transition metal's ions, is 0.30 eV for this value.", "ωB97M-V": 8.75, "PBE0-D3(BJ)": 8.38, "r²SCAN-D4": 8.18, "B2GP-PLYP-D3(BJ)": 8.51, "CCSD(T)": 8.56}], "agreement": {"margin": 0.05, "all methods": {"on_each_member's_sign": {"agree": 3, "disagree": 0}, "on_each_pair's_order": {"agree": 3, "disagree": 0}}, "PBE0-D3(BJ) against ωB97M-V": {"on_each_member's_sign": {"agree": 3, "disagree": 0}, "on_each_pair's_order": {"agree": 3, "disagree": 0}, "mean_difference": -0.307, "mean_absolute_difference_as_percent_of_the_mean_size": 3.1, "mean_absolute_difference_in_changes_between_members_as_percent_of_their_mean_size": 14.1}, "r²SCAN-D4 against ωB97M-V": {"on_each_member's_sign": {"agree": 3, "disagree": 0}, "on_each_pair's_order": {"agree": 3, "disagree": 0}, "mean_difference": -0.517, "mean_absolute_difference_as_percent_of_the_mean_size": 5.2, "mean_absolute_difference_in_changes_between_members_as_percent_of_their_mean_size": 22.1}, "B2GP-PLYP-D3(BJ) against ωB97M-V": {"on_each_member's_sign": {"agree": 3, "disagree": 0}, "on_each_pair's_order": {"agree": 3, "disagree": 0}, "mean_difference": -0.107, "mean_absolute_difference_as_percent_of_the_mean_size": 1.1, "mean_absolute_difference_in_changes_between_members_as_percent_of_their_mean_size": 8.8}, "CCSD(T) against ωB97M-V": {"on_each_member's_sign": {"agree": 3, "disagree": 0}, "on_each_pair's_order": {"agree": 3, "disagree": 0}, "mean_difference": -0.0633, "mean_absolute_difference_as_percent_of_the_mean_size": 1.0, "mean_absolute_difference_in_changes_between_members_as_percent_of_their_mean_size": 9.2}}}, {"quantity": "the adiabatic ionisation energy, in eV", "methods_and_checks": ["Single points in PySCF, in a triple-zeta basis with diffuse functions (quadruple zeta for CCSD(T)), on ωB97X-D3(BJ) structures, with a shared spin–orbit shift and, unless the value is vertical, zero-point energy. A member may never have been made. Each ion has the lowest form that any start reached. Other isomers weren't searched for, and may lie lower. The check that follows covers only the members that are marked as within it. On 23 measured adiabatic ionisation energies of transition metals' compounds (small oxides, carbonyls, Cp compounds and three monofluorides), ωB97M-V is off by a mean of 0.22 eV (2.9%), which passes the limit of 5% that was set beforehand, as do its trends."], "members": [{"member": "TaCl5", "ωB97M-V": 10.29, "PBE0-D3(BJ)": 10.12, "r²SCAN-D4": 10.08, "B2GP-PLYP-D3(BJ)": 10.24, "CCSD(T)": 10.32}, {"member": "TaCl4I", "ωB97M-V": 9.13, "PBE0-D3(BJ)": 9.07, "r²SCAN-D4": 9.04, "B2GP-PLYP-D3(BJ)": 9.15, "CCSD(T)": 9.19}, {"member": "TaI5", "note": "TaI5⁺ has 1 new I–I contact at a bonding distance (3.02 Å). So this value isn't comparable with an intact ion's.", "ωB97M-V": 8.25, "PBE0-D3(BJ)": 8.09, "r²SCAN-D4": 8.07, "B2GP-PLYP-D3(BJ)": 8.09, "CCSD(T)": 8.17}], "agreement": {"margin": 0.05, "all methods": {"on_each_member's_sign": {"agree": 3, "disagree": 0}, "on_each_pair's_order": {"agree": 3, "disagree": 0}}, "PBE0-D3(BJ) against ωB97M-V": {"on_each_member's_sign": {"agree": 3, "disagree": 0}, "on_each_pair's_order": {"agree": 3, "disagree": 0}, "mean_difference": -0.13, "mean_absolute_difference_as_percent_of_the_mean_size": 1.4, "mean_absolute_difference_in_changes_between_members_as_percent_of_their_mean_size": 5.4}, "r²SCAN-D4 against ωB97M-V": {"on_each_member's_sign": {"agree": 3, "disagree": 0}, "on_each_pair's_order": {"agree": 3, "disagree": 0}, "mean_difference": -0.16, "mean_absolute_difference_as_percent_of_the_mean_size": 1.7, "mean_absolute_difference_in_changes_between_members_as_percent_of_their_mean_size": 5.9}, "B2GP-PLYP-D3(BJ) against ωB97M-V": {"on_each_member's_sign": {"agree": 3, "disagree": 0}, "on_each_pair's_order": {"agree": 3, "disagree": 0}, "mean_difference": -0.0633, "mean_absolute_difference_as_percent_of_the_mean_size": 0.8, "mean_absolute_difference_in_changes_between_members_as_percent_of_their_mean_size": 8.8}, "CCSD(T) against ωB97M-V": {"on_each_member's_sign": {"agree": 3, "disagree": 0}, "on_each_pair's_order": {"agree": 3, "disagree": 0}, "mean_difference": 0.00333, "mean_absolute_difference_as_percent_of_the_mean_size": 0.6, "mean_absolute_difference_in_changes_between_members_as_percent_of_their_mean_size": 6.9}}}, {"quantity": "the adiabatic electron affinity, in eV", "methods_and_checks": ["Single points in PySCF, in a triple-zeta basis with diffuse functions (quadruple zeta for CCSD(T)), on ωB97X-D3(BJ) structures, with a shared spin–orbit shift and, unless the value is vertical, zero-point energy. A member may never have been made. Each ion has the lowest form that any start reached. Other isomers weren't searched for, and may lie lower. The check that follows covers only the members that are marked as within it. On 36 measured adiabatic electron affinities of transition metals' compounds (mostly oxides and carbonyls, with only two halides), ωB97M-V is off by a mean of 0.20 eV (9.8%), which passes the limit of 12% that was set beforehand, as do its trends."], "members": [{"member": "TaCl5", "ωB97M-V": 2.74, "PBE0-D3(BJ)": 2.5, "r²SCAN-D4": 2.35, "B2GP-PLYP-D3(BJ)": 2.47, "CCSD(T)": 2.59}, {"member": "TaCl4I", "ωB97M-V": 2.92, "PBE0-D3(BJ)": 2.66, "r²SCAN-D4": 2.52, "B2GP-PLYP-D3(BJ)": 2.57, "CCSD(T)": 2.74}, {"member": "TaI5", "note": "In CCSD(T) the adiabatic affinity is above the vertical detachment energy, by up to 0.12 eV in electronic energy, which a method's own lowest structures and states couldn't give. These are single points on ωB97X-D3(BJ)'s, so at least one of the two values is poor there.", "ωB97M-V": 3.35, "PBE0-D3(BJ)": 3.0, "r²SCAN-D4": 2.88, "B2GP-PLYP-D3(BJ)": 2.8, "CCSD(T)": 3.08}], "agreement": {"margin": 0.05, "all methods": {"on_each_member's_sign": {"agree": 3, "disagree": 0}, "on_each_pair's_order": {"agree": 3, "disagree": 0}}, "PBE0-D3(BJ) against ωB97M-V": {"on_each_member's_sign": {"agree": 3, "disagree": 0}, "on_each_pair's_order": {"agree": 3, "disagree": 0}, "mean_difference": -0.283, "mean_absolute_difference_as_percent_of_the_mean_size": 9.4, "mean_absolute_difference_in_changes_between_members_as_percent_of_their_mean_size": 18.0}, "r²SCAN-D4 against ωB97M-V": {"on_each_member's_sign": {"agree": 3, "disagree": 0}, "on_each_pair's_order": {"agree": 3, "disagree": 0}, "mean_difference": -0.42, "mean_absolute_difference_as_percent_of_the_mean_size": 14.0, "mean_absolute_difference_in_changes_between_members_as_percent_of_their_mean_size": 13.1}, "B2GP-PLYP-D3(BJ) against ωB97M-V": {"on_each_member's_sign": {"agree": 3, "disagree": 0}, "on_each_pair's_order": {"agree": 3, "disagree": 0}, "mean_difference": -0.39, "mean_absolute_difference_as_percent_of_the_mean_size": 13.0, "mean_absolute_difference_in_changes_between_members_as_percent_of_their_mean_size": 45.9}, "CCSD(T) against ωB97M-V": {"on_each_member's_sign": {"agree": 3, "disagree": 0}, "on_each_pair's_order": {"agree": 3, "disagree": 0}, "mean_difference": -0.2, "mean_absolute_difference_as_percent_of_the_mean_size": 6.7, "mean_absolute_difference_in_changes_between_members_as_percent_of_their_mean_size": 19.7}}}, {"quantity": "the peak of the total cross section for ionisation by electrons, in Å²", "methods_and_checks": ["The binary-encounter-Bethe (BEB) model, on PySCF's Hartree–Fock orbitals with its threshold moved to DFT's ionisation energy, or on G₀W₀'s levels from ωB97X-D3(BJ). Both have core potentials beyond Ne. On 1 measured peak cross section of a transition metal's compound, BEB on Hartree–Fock's levels is off by 0.30 Å² (2.0%), but that is too few to judge."], "members": [{"member": "TaCl5", "BEB on Hartree–Fock's levels": 18.2, "BEB on G₀W₀'s levels": 21.0}, {"member": "TaCl4I", "BEB on Hartree–Fock's levels": 20.1, "BEB on G₀W₀'s levels": 23.2}, {"member": "TaI5", "BEB on Hartree–Fock's levels": 29.7, "BEB on G₀W₀'s levels": 33.6}], "agreement": {"BEB on G₀W₀'s levels against BEB on Hartree–Fock's levels": {"on_each_member's_sign": {"agree": 3, "disagree": 0}, "on_each_pair's_order": {"agree": 3, "disagree": 0}, "mean_difference": 3.27, "mean_absolute_difference_as_percent_of_the_mean_size": 14.4, "mean_absolute_difference_in_changes_between_members_as_percent_of_their_mean_size": 9.6}}}, {"quantity": "the mean static electronic polarisability, in Å³", "methods_and_checks": ["ωB97M-V without its VV10 term, in PySCF, with all electrons in x2c-TZVPPall and diffuse functions. The polarisability is the electronic part alone, from the dipole in small static fields. The check that follows covers only the members that are marked as within it. On 16 measured polarisabilities (of hydrides, halides, three metallocenes and OsO4), ωB97M-V is off by a mean of 0.31 Å³ (3.6%), which passes the limit of 6% that was set beforehand, as do its trends."], "members": [{"member": "TaCl5", "ωB97M-V": 17.2}, {"member": "TaCl4I", "ωB97M-V": 20.4}, {"member": "TaI5", "ωB97M-V": 34.1}]}]}